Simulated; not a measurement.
{"formula": "HfZrC2", "space_group": "P4/mmm", "property": "band gap", "method": {"name": "HSE06, without phonons or spin–orbit coupling", "program": "dft", "known_error": "In our tests HSE06 closed several narrow gaps, of up to 0.3 eV, and an optical one of 0.75 eV. A zero can also be false where the real crystal has a lower symmetry."}, "structure": {"cell": {"a": 3.306, "c": 4.676}, "sites": [["Hf", "1a", 0, 0, 0], ["Zr", "1d", 0.5, 0.5, 0.5], ["C", "1b", 0, 0, 0.5], ["C", "1c", 0.5, 0.5, 0]], "relaxed_in": "r²SCAN", "starting_structure": "a calculated one from the Materials Project"}, "values": {"band_gap_eV": 0.0}, "ground_state": {"method": "r²SCAN", "program": "dft", "energy_above_hull_meV_per_atom": 5, "band_gap_eV": 0.0, "band_gap_with_spin_orbit_eV": 0.0, "magnetic_order": "none"}, "run_times": {"this_property": ["HSE06 single point with band energies (4 atoms, 256 k-points, bands at 4 k-points): 85 s on 16 vCPUs (Intel Xeon)."]}}